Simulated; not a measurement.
{"formula": "C2H2BNF4", "space_group": "P2_1", "property": "spin–orbit splittings at the band edges", "method": {"name": "r²SCAN with spin–orbit coupling", "program": "dft", "known_error": "In our tests on 11 semiconductors with no atom heavier than tellurium, r²SCAN's split-off energies were typically 5% under the measured ones (in Carrier and Wei, arXiv:cond-mat/0403409), while its gaps are usually too narrow, and its spin splittings have had only one test against measurement (Sakano et al., arXiv:1205.3005)."}, "notes": ["The bands, and so the gap, were made self-consistent with spin–orbit coupling, with no atom moved.", "Coordinates of k are in the reciprocal axes of the conventional cell.", "The remaining notes are on the crystal's structure and ground state.", "In a crystal of molecules, the gap in r²SCAN+rVV10 was typically 35 to 45% narrower than by G₀W₀ in our tests."], "structure": {"cell": {"a": 5.067, "b": 5.498, "c": 7.623, "beta": 94.83}, "sites": [["C", "2a", 0.0458, 0, 0.2077], ["C", "2a", 0.2487, 0.8129, 0.2376], ["H", "2a", -0.0298, 0.0451, 0.3336], ["H", "2a", 0.1341, 0.1589, 0.1504], ["B", "2a", 0.371, 0.9581, 0.7212], ["N", "2a", 0.4057, 0.6649, 0.2595], ["F", "2a", 0.1552, 0.4102, 0.9072], ["F", "2a", 0.162, 0.0531, 0.6156], ["F", "2a", 0.3049, 0.9096, 0.8887], ["F", "2a", 0.4826, 0.7594, 0.6457]], "relaxed_in": "r²SCAN+rVV10", "starting_structure": "a measured one from the Crystallography Open Database"}, "values": {"r²SCAN_gap_without_the_coupling_eV": 6.45, "r²SCAN_gap_with_the_coupling_eV": 6.45, "valence_top_at": "zone-boundary point k = (0, 0, 0.5)", "conduction_bottom_at": "near k = (0.25, 0, 0.17)", "valence_spin_splitting_meV": 0, "valence_spin_splitting_coefficient_α_eV_Å": "under 0.05", "conduction_spin_splitting_meV": 1}, "ground_state": {"method": "r²SCAN+rVV10", "program": "dft", "energy_above_hull_meV_per_atom": 282, "magnetic_order": "none"}, "notes_on_the_results": {"notes": ["Without the coupling, neither edge is a threefold level that lies clear of the other bands, so no split-off energy is given.", "Spins at the valence edge: the band's two branches lie within 1 meV of each other. Near the zone-boundary point k = (0, 0, 0.5) they have no splitting that is linear in k, or one with a coefficient under 0.05 eV Å. The fit gives about 0.008, which is too small to be resolved here.", "Spins at the conduction edge: the band's two branches lie 1.0 meV apart. The edge is a valley away from the k-points at which time reversal makes them meet, so it has no linear coefficient.", "The remaining notes are on the crystal's structure and ground state.", "Its volume ends 9% smaller than in the measured structure from which it began. The calculation leaves out thermal and zero-point expansion."]}, "run_times": {"this_property": ["r²SCAN single point (20 atoms, 48 k-points): 8 s on 4 vCPUs (AMD EPYC).", "r²SCAN single point (20 atoms, 200 k-points): 12 s on 16 vCPUs (AMD EPYC).", "r²SCAN single point with band energies, 2 runs (20 atoms, 48 k-points): 8 s (bands at 49 k-points) and 14 s (bands at 114 k-points) on 16 vCPUs (AMD EPYC).", "r²SCAN+SOC single point with band energies (20 atoms, 48 k-points, with a search for the band edges over many further k-points): 34 s on 16 vCPUs (AMD EPYC).", "Together these used 19 vCPU-minutes."]}}